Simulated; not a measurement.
{"formula": "NiN2Se2", "space_group": "C2/m", "property": "band gap under pressure", "method": {"name": "r²SCAN+rVV10, from cells of slightly less and more volume with the shape and atoms relaxed, at 0 K", "program": "dft", "known_error": "In our tests of r²SCAN on nine mostly stiff crystals without moments, the gap's dE/d ln V was on average 1.0 eV from the measured one and its dE/dP 7 meV per GPa, though a soft crystal's error per GPa can be many times that."}, "notes": ["Its molecules, chains or layers are only weakly bound to one another, so the modulus, and any slope per GPa, is rough."], "caution": "Some of these results are doubtful; see the notes after them.", "structure": {"cell": {"a": 6.052, "b": 3.483, "c": 9.513, "beta": 96.34}, "sites": [["Ni", "2a", 0, 0, 0], ["N", "4i", 0.0442, 0, 0.4528], ["Se", "4i", 0.3559, 0, 0.1322]], "relaxed_in": "r²SCAN+rVV10", "starting_structure": "a calculated one from the Alexandria database"}, "values": {"gap_slope_with_pressure_meV_per_GPa": -75.6, "gap_slope_with_log_volume_eV": 0.96, "least_direct_gap_slope_with_log_volume_eV": -0.3, "hydrostatic_bulk_modulus_GPa": 12.7}, "ground_state": {"method": "r²SCAN+rVV10", "program": "dft", "energy_above_hull_meV_per_atom": 43, "band_gap_eV": 0.17, "magnetic_order": "none"}, "notes_on_the_results": {"notes": ["With 1% less and more volume (steps of 0.01 in ln V), and the shape and atoms relaxed, the pressure changes by +0.13 and −0.12 GPa, which is a bulk modulus of 12.7 GPa. Each 1% of volume changes a by 0.06%, b by 0.07% and c by 0.83%, and the angles too.", "The r²SCAN+rVV10 gap changes by −9 meV when squeezed and by +10 meV when stretched, so dE/d ln V is 0.96 eV and dE/dP is −75.6 meV per GPa.", "The least direct gap changes by +3 meV when squeezed and by −3 meV when stretched, so its dE/d ln V is −0.30 eV and its dE/dP is 23.7 meV per GPa.", "A slope of under 1 eV in the volume is within the method's error, so even its sign is unsure.", "The remaining notes are on the crystal's structure and ground state.", "In r²SCAN+rVV10, a gap as narrow as this crystal's is often half the real one, or less."]}, "run_times": {"this_property": ["r²SCAN+rVV10 relaxation in a fixed cell, 7 runs (5 atoms, 432 k-points): from 7 s (1 step) to 15 s (5 steps) on 16 vCPUs (AMD EPYC), summing to 76 s.", "r²SCAN+rVV10 single point with band energies, 3 runs (5 atoms, 225 k-points, bands at 341 k-points): 7 to 9 s each on 16 vCPUs (AMD EPYC), summing to 24 s.", "Together these used 27 vCPU-minutes."]}}